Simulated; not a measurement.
{"what": "The passage of one Cr atom through monolayer h-BN with a four-atom hole (one B and its three neighbours).", "series": ["Metals through monolayer h-BN with a four-atom hole (one B and its three neighbours) (the metal changes)", "Cr through openings in monolayer h-BN (the opening changes)"], "method": "Plane-wave PAW DFT in our DFT code, with a smooth cutoff about 510 eV, Gaussian smearing of 0.01 eV, a dipole correction and a search for lower electronic states at each minimum and top. Structures, and every value that names no other method, are from r²SCAN+rVV10 on Γ alone, at its own lattice constant. The values of HSE06+rVV10, rev-vdW-DF2, RPBE are single points at those structures, and not their own minima or saddles. HSE06's rVV10 has our DFT code's own fitted damping. RPBE has no dispersion. The periodic cell is neutral, with one guest, and the sheet free-standing, with no substrate, metal film or field. Energies are static, with no zero-point or thermal terms, and with collinear spin and no spin–orbit coupling.", "search": "The learned potential PET-MAD-S 1.6 proposed the structures: it dropped the atom on up to ten spots of each face (or of one, where they're alike) and put it at 16 random places in the sheet, all within 3.1 Å of the defect's middle. The minima and tops given here were then relaxed in r²SCAN+rVV10, with every atom free and the cell fixed, the tops by a climbing elastic band. The atom was also dropped into the widest channel in r²SCAN+rVV10 itself. The path is the lowest over all those hops, which may be joined through copies by symmetry. Hops that looked far lower than the highest weren't climbed. No path was tried on which the atom stays behind in place of one of the sheet's, so a lower route may exist.", "lab_check": "The barriers are unchecked, as we found no measured one for a metal's passage through a known opening. Against related measurements, mostly on supported sheets or bulk crystals, r²SCAN+rVV10 missed two of our marks. Taking a top under the free atom's energy plus 0.3 eV as passable, it gave 4 of 5 reported outcomes (3 of them inferred with DFT's help), but not the only one that was blocked, Au at bilayer silica. For K on graphene it gave a binding 46% (0.46 eV) stronger, and a height just over 7% lower, than those on graphite, against marks of 25% and 7%. It met our marks on 6 bond lengths in graphene's holes (1.2% off on average; 4 are EXAFS fits of N-doped carbon powders) and on adatoms' sites and magnetism (5 of 6 right, but not Co's site).", "known_errors": "The search can miss a lower path or minimum. A second one, with other random starts and twice the effort, moved 5 of 58 random cases' barriers by over 0.1 eV: one down by 0.4 eV (53%), and four up by 8 to 14%. Another learned potential led DFT to a barrier over 0.1 eV lower in 2 of 27 (by 4 to 5%), and to such a deeper minimum in 1 of 28 (by 7% of its binding). Cells about twice as large moved 10 barriers by 0.05 eV on average (1.5% of their mean, but 45% of the smallest), and their binding energies by up to 7%, though the cases that depend most on the k-mesh weren't among them. In 4 cases VASP, on the same structures, differed by up to 0.02 eV in the barrier (at most 8%) and up to 0.13 eV in the binding energy (29% of that one).", "definitions": "A minimum counts if the guest has pulled none of the sheet's atoms from its place and lies within 3.9 Å of the defect's axis, or else only where no other was found. A landing is the lowest such one that an atom dropped from that side relaxed into, which can lie within the sheet, or at which the proposed paths stopped at over 0.5 Å from the middle on that side, if the way from there has the same top. A barrier is the path's top over that landing, so it leaves out the energy to get away again afterwards. The binding energy is the free atom's and the empty sheet's, less that of the deepest minimum that counts, which needn't lie on the path. A height is over the sheet's middle plane, as that lies about the atom. The solid metal is antiferromagnetic bcc Cr.", "empty_sheet": {"cell": "B35N33", "unstrained_lattice_constant_A": 2.499, "faces_are_alike": true, "widest_straight_channel_radius_to_the_nuclei_A": 2.35, "buckling_A": 0.0, "cell_moment_muB": {"r²SCAN+rVV10": 0.0, "HSE06+rVV10": 0.0, "rev-vdW-DF2": 0.0, "RPBE": 0.0}, "highest_filled_and_lowest_empty_level_from_the_upper_vacuum_eV": {"r²SCAN+rVV10": [-6.24, -2.05], "HSE06+rVV10": [-6.78, -1.82]}, "about": "This is the lowest form that was found from starts near the plain cut. One whose atoms have hopped to other sites could be lower.", "largest_move_as_the_opening_relaxed_A": 0.27}, "free_atom_moment_muB": {"r²SCAN+rVV10": 6.0, "HSE06+rVV10": 6.0, "rev-vdW-DF2": 6.0, "RPBE": 6.0}, "outcome": "From above the atom relaxes as far as it does from below, so no barrier was found on the way in. What holds it back is the depth of its minimum. In r²SCAN+rVV10 the opening holds the atom 1.3 eV more tightly than the perfect sheet does, so getting away costs more than passing.", "energies": {"barrier_from_above_eV": {"r²SCAN+rVV10": 0.0}, "binding_energy_eV": {"r²SCAN+rVV10": 1.57, "HSE06+rVV10": 1.33, "rev-vdW-DF2": 1.61, "RPBE": 1.03}, "deepest_minimum_over_the_solid_metal_eV": {"r²SCAN+rVV10": 2.17}, "deepest_minimum_over_an_adatom_on_the_perfect_sheet_eV": {"r²SCAN+rVV10": -1.32, "HSE06+rVV10": -1.14, "rev-vdW-DF2": -1.37, "RPBE": -1.16}}, "agreement": {"binding_energy": "The 4 functionals span 0.58 eV (37% of r²SCAN+rVV10's value), and agree on the sign."}, "landing_from_above": {"height_A": 0.0, "nearest_neighbours_A": {"B": [2.31, 2.31, 2.37, 2.37, 2.49, 2.49]}, "guest_hirshfeld_moment_muB": 3.96, "guest_bader_charge_e": 0.82, "largest_move_of_a_sheet_atom_A": 0.11, "cell_moment_muB": {"r²SCAN+rVV10": 4.0, "HSE06+rVV10": 4.0, "rev-vdW-DF2": 4.0, "RPBE": 4.0}, "highest_filled_and_lowest_empty_level_from_the_upper_vacuum_eV": {"r²SCAN+rVV10": [-2.98, -2.61], "HSE06+rVV10": [-3.01, -2.39]}}, "deepest_minimum": {"height_A": 0.0, "nearest_neighbours_A": {"B": [2.31, 2.31, 2.41, 2.42, 2.44, 2.45]}, "guest_hirshfeld_moment_muB": 3.98, "guest_bader_charge_e": 0.83, "largest_move_of_a_sheet_atom_A": 0.13, "cell_moment_muB": {"r²SCAN+rVV10": 4.0, "HSE06+rVV10": 4.0, "rev-vdW-DF2": 4.0, "RPBE": 4.0}, "highest_filled_and_lowest_empty_level_from_the_upper_vacuum_eV": {"r²SCAN+rVV10": [-3.05, -2.5], "HSE06+rVV10": [-3.17, -2.23]}}, "structures": {"about": "Cartesian positions in Å, from r²SCAN+rVV10, of the guest and of 24 of the sheet's atoms about its way.", "cell": [[14.996, 0.0, 0.0], [-7.498, 12.987, 0.0], [0.0, 0.0, 14.0]], "empty": ["B -1.00 2.13 0.00", "N -1.22 3.57 0.00", "B 2.49 -4.29 0.00", "B 1.34 -1.93 0.00", "N 2.48 -2.84 0.00", "B 2.34 -0.19 0.00", "N 3.70 -0.73 0.00", "B 1.00 2.13 0.00", "N 2.26 1.31 0.00", "B 0.00 4.34 0.00", "N 1.22 3.57 0.00", "B 3.76 -2.17 0.00", "B 4.96 -0.01 0.00", "B 3.61 2.09 0.00", "B 2.47 4.30 0.00", "N -3.70 -0.73 0.00", "B -3.76 -2.17 0.00", "N -2.48 -2.84 0.00", "B -2.34 -0.19 0.00", "B -3.61 2.09 0.00", "N -2.26 1.31 0.00", "B 0.00 -4.17 0.00", "B -1.34 -1.93 0.00", "N 0.00 -2.61 0.00"], "landing_from_above": ["Cr 0.08 0.04 0.00", "B -1.05 2.13 0.00", "N -1.21 3.58 0.00", "B 2.49 -4.29 0.00", "B 1.32 -1.97 0.00", "N 2.49 -2.84 0.00", "B 2.38 -0.15 0.00", "N 3.72 -0.74 0.00", "B 1.06 2.14 0.00", "N 2.33 1.34 0.00", "B 0.00 4.34 0.00", "N 1.22 3.59 0.00", "B 3.76 -2.17 0.00", "B 4.96 -0.01 0.00", "B 3.65 2.11 0.00", "B 2.47 4.30 0.00", "N -3.71 -0.73 0.00", "B -3.75 -2.17 0.00", "N -2.48 -2.85 0.00", "B -2.40 -0.11 0.00", "B -3.66 2.12 0.00", "N -2.35 1.36 0.00", "B 0.00 -4.23 0.00", "B -1.30 -2.03 0.00", "N 0.00 -2.72 0.00"], "deepest_minimum": ["Cr 0.00 0.05 0.00", "B -1.00 2.13 0.00", "N -1.21 3.59 0.00", "B 2.49 -4.31 0.00", "B 1.29 -2.02 0.00", "N 2.48 -2.85 0.00", "B 2.41 -0.10 0.00", "N 3.71 -0.73 0.00", "B 1.00 2.13 0.00", "N 2.33 1.35 -0.01", "B 0.00 4.35 0.00", "N 1.21 3.59 0.00", "B 3.75 -2.16 0.00", "B 4.97 0.00 0.00", "B 3.65 2.12 -0.01", "B 2.46 4.30 0.00", "N -3.71 -0.73 0.00", "B -3.75 -2.16 0.00", "N -2.48 -2.85 0.00", "B -2.41 -0.10 0.00", "B -3.65 2.12 0.00", "N -2.33 1.35 0.00", "B 0.00 -4.26 -0.01", "B -1.30 -2.02 0.00", "N 0.00 -2.74 -0.01"]}, "run_times": ["relaxation with r²SCAN+rVV10 in our DFT code (2 atoms): 4 s on 8 vCPUs (AMD EPYC).", "starting structures, relaxed by the learned potential PET-MAD-S 1.6 (68 atoms): 52 s on 4 vCPUs (AMD EPYC).", "r²SCAN+rVV10 relaxations in our DFT code, with searches for lower electronic states, 22 runs (68 to 69 atoms): 28 to 206 s each on 16 vCPUs (AMD EPYC).", "a search for resting places and paths, by the learned potential PET-MAD-S 1.6 (69 atoms): 225 s on 8 vCPUs (AMD EPYC).", "single points in our DFT code, with searches for lower electronic states, by r²SCAN+rVV10, rev-vdW-DF2, RPBE, 4 runs (1 to 69 atoms): 37 to 156 s each on 16 vCPUs (AMD EPYC).", "HSE06+rVV10 single point in our DFT code, started from r²SCAN+rVV10's, with searches for lower electronic states, 3 runs (68 to 69 atoms): 17 to 24 s each on one H200.", "HSE06+rVV10 single point in our DFT code, started from r²SCAN+rVV10's, with searches for lower electronic states (1 atoms): 13 s on one H100.", "r²SCAN+rVV10 relaxation of the solid metal in our DFT code (2 atoms): 12 s on 8 vCPUs (AMD EPYC)."]}